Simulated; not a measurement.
{"series": "ZnO with 12 X on cation sites, in a cell of 48 formula units, stress-free", "what_changes": "the element X", "about": "These values are gathered from the members' own records, and the series may have further members that aren't given here. A pair of members is compared in the methods that have both. The methods disagree on it if two put it in opposite orders, each by more than any stated margin, and it's otherwise too close to tell if one is within that margin. Signs are counted likewise. A percentage is null where the mean size is within the margin. Agreement between methods doesn't show that they're right.", "quantities": [{"quantity": "the rock salt phase's energy over the wurtzite phase's, in meV per formula unit", "methods_and_checks": ["DFT, from structures that the learned potential PET-MAD proposed. Each semilocal functional has its own relaxations, and any other method is a single point on those of r²SCAN+rVV10. Rock salt's cations are always quasi-random. The nearest checks against measurements follow, for r²SCAN+rVV10. The dopant's share past which rock salt is lower than wurtzite, against where it first appears in films: 33% off on 4 values (mark 25%). This missed our marks. It's 49% against 35 to 40% in AlScN, 37% against 58% in ZnMgO, and 19% against 30% in AlCrN."], "members": [{"member": "Mg", "r²SCAN+rVV10": 50.1, "r²SCAN": 100.8, "PBEsol": 111.2, "LDA": 92.7, "HSE06": 153.9}, {"member": "Be", "note": "Its own record lists a doubt. In r²SCAN, the rock salt phase distorted past our own limit of 0.40 Å rms. In PBEsol, the rock salt phase distorted past our own limit of 0.40 Å rms. In LDA, the rock salt phase distorted past our own limit of 0.40 Å rms.", "r²SCAN+rVV10": 326.0, "HSE06": 368.5}, {"member": "Ca", "r²SCAN+rVV10": 43.3, "r²SCAN": 94.4, "PBEsol": 103.1, "LDA": 80.4, "HSE06": 150.9}, {"member": "Sr", "r²SCAN+rVV10": 124.2, "r²SCAN": 161.9, "PBEsol": 160.3, "LDA": 149.3, "HSE06": 205.5}, {"member": "Cd", "r²SCAN+rVV10": 111.3, "r²SCAN": 166.9, "PBEsol": 184.3, "LDA": 174.5, "HSE06": 234.0}, {"member": "Mn", "note": "Its own record lists a doubt. In the wurtzite phase the DFT code warned of lower_energy_magnetic_state. In r²SCAN+rVV10 the wurtzite phase has almost no gap, for which the run's four k-points are few. In r²SCAN+rVV10 the rock salt phase has almost no gap, for which the run's four k-points are few.", "r²SCAN+rVV10": 99.2, "r²SCAN": 151.8, "PBEsol": 176.1, "LDA": 168.2, "HSE06": 200.2}, {"member": "Co", "note": "Its own record lists a doubt. In the wurtzite phase the DFT code warned of lower_energy_magnetic_state. In r²SCAN+rVV10 the wurtzite phase has almost no gap, for which the run's four k-points are few.", "r²SCAN+rVV10": 111.5, "r²SCAN": 167.2, "PBEsol": 174.3, "LDA": 151.3, "HSE06": 215.8}], "agreement": {"margin": 2.0, "all methods": {"on_each_member's_sign": {"agree": 7, "disagree": 0}, "on_each_pair's_order": {"agree": 16, "disagree": 4, "too_close_to_tell": 1}}, "HSE06 against r²SCAN+rVV10": {"on_each_member's_sign": {"agree": 7, "disagree": 0}, "on_each_pair's_order": {"agree": 18, "disagree": 2, "too_close_to_tell": 1}, "mean_difference": 94.7, "mean_absolute_difference_as_percent_of_the_mean_size": 76.6, "mean_absolute_difference_in_changes_between_members_as_percent_of_their_mean_size": 29.4}, "r²SCAN against r²SCAN+rVV10": {"on_each_member's_sign": {"agree": 6, "disagree": 0}, "on_each_pair's_order": {"agree": 12, "disagree": 2, "too_close_to_tell": 1}, "mean_difference": 50.6, "mean_absolute_difference_as_percent_of_the_mean_size": 56.2, "mean_absolute_difference_in_changes_between_members_as_percent_of_their_mean_size": 17.7}, "PBEsol against r²SCAN+rVV10": {"on_each_member's_sign": {"agree": 6, "disagree": 0}, "on_each_pair's_order": {"agree": 10, "disagree": 3, "too_close_to_tell": 2}, "mean_difference": 61.6, "mean_absolute_difference_as_percent_of_the_mean_size": 68.5, "mean_absolute_difference_in_changes_between_members_as_percent_of_their_mean_size": 40.8}, "LDA against r²SCAN+rVV10": {"on_each_member's_sign": {"agree": 6, "disagree": 0}, "on_each_pair's_order": {"agree": 10, "disagree": 3, "too_close_to_tell": 2}, "mean_difference": 46.1, "mean_absolute_difference_as_percent_of_the_mean_size": 51.3, "mean_absolute_difference_in_changes_between_members_as_percent_of_their_mean_size": 50.0}}}, {"quantity": "the wurtzite phase's gap, in eV", "methods_and_checks": ["DFT, from structures that the learned potential PET-MAD proposed. Each semilocal functional has its own relaxations, and any other method is a single point on those of r²SCAN+rVV10. The gap counts a defect's level. The nearest checks against measurements follow. The HSE06 gap, against AlScN, AlBN, AlYN and ZnMgO films: 12% off on 13 values (mark 10%); the changes are 39% off; 7 of 8 go the right way. This missed our marks."], "members": [{"member": "Mg", "r²SCAN+rVV10": 1.83, "r²SCAN": 1.87, "PBEsol": 1.29, "LDA": 1.4, "HSE06": 3.15}, {"member": "Be", "r²SCAN+rVV10": 2.09, "r²SCAN": 2.12, "PBEsol": 1.56, "LDA": 1.69, "HSE06": 3.42}, {"member": "Ca", "r²SCAN+rVV10": 1.88, "r²SCAN": 1.92, "PBEsol": 1.43, "LDA": 1.52, "HSE06": 3.15}, {"member": "Sr", "r²SCAN+rVV10": 1.74, "r²SCAN": 1.78, "PBEsol": 1.29, "LDA": 1.36, "HSE06": 2.98}, {"member": "Cd", "r²SCAN+rVV10": 0.76, "r²SCAN": 0.81, "PBEsol": 0.31, "LDA": 0.36, "HSE06": 2.0}, {"member": "Mn", "note": "Its own record lists a doubt. In the wurtzite phase the DFT code warned of lower_energy_magnetic_state. In r²SCAN+rVV10 the wurtzite phase has almost no gap, for which the run's four k-points are few.", "r²SCAN+rVV10": 0.02, "r²SCAN": 0.02, "PBEsol": 0.0, "LDA": 0.0, "HSE06": 1.18}, {"member": "Co", "note": "Its own record lists a doubt. In the wurtzite phase the DFT code warned of lower_energy_magnetic_state. In r²SCAN+rVV10 the wurtzite phase has almost no gap, for which the run's four k-points are few.", "r²SCAN+rVV10": 0.02, "r²SCAN": 0.07, "PBEsol": 0.0, "LDA": 0.0, "HSE06": 1.91}], "agreement": {"margin": 0.03, "all methods": {"on_each_member's_sign": {"agree": 5, "disagree": 0, "too_close_to_tell": 2}, "on_each_pair's_order": {"agree": 18, "disagree": 0, "too_close_to_tell": 3}}, "r²SCAN against r²SCAN+rVV10": {"on_each_member's_sign": {"agree": 5, "disagree": 0, "too_close_to_tell": 2}, "on_each_pair's_order": {"agree": 20, "disagree": 0, "too_close_to_tell": 1}, "mean_difference": 0.0357, "mean_absolute_difference_as_percent_of_the_mean_size": 3.0, "mean_absolute_difference_in_changes_between_members_as_percent_of_their_mean_size": 1.7}, "PBEsol against r²SCAN+rVV10": {"on_each_member's_sign": {"agree": 5, "disagree": 0, "too_close_to_tell": 2}, "on_each_pair's_order": {"agree": 19, "disagree": 0, "too_close_to_tell": 2}, "mean_difference": -0.351, "mean_absolute_difference_as_percent_of_the_mean_size": 29.5, "mean_absolute_difference_in_changes_between_members_as_percent_of_their_mean_size": 23.5}, "LDA against r²SCAN+rVV10": {"on_each_member's_sign": {"agree": 5, "disagree": 0, "too_close_to_tell": 2}, "on_each_pair's_order": {"agree": 20, "disagree": 0, "too_close_to_tell": 1}, "mean_difference": -0.287, "mean_absolute_difference_as_percent_of_the_mean_size": 24.1, "mean_absolute_difference_in_changes_between_members_as_percent_of_their_mean_size": 18.5}, "HSE06 against r²SCAN+rVV10": {"on_each_member's_sign": {"agree": 5, "disagree": 0, "too_close_to_tell": 2}, "on_each_pair's_order": {"agree": 19, "disagree": 0, "too_close_to_tell": 2}, "mean_difference": 1.35, "mean_absolute_difference_as_percent_of_the_mean_size": 113.3, "mean_absolute_difference_in_changes_between_members_as_percent_of_their_mean_size": 22.3}}}, {"quantity": "the barrier to uniform reversal by the layered hexagonal structure, in meV per formula unit", "methods_and_checks": ["DFT, from structures that the learned potential PET-MAD proposed. Each semilocal functional has its own relaxations, and any other method is a single point on those of r²SCAN+rVV10. A barrier is its top over the starting state, so it leaves out the larger climb from any lower structure on the way. Barriers have no measured values. The nearest checks against measurements follow, for r²SCAN+rVV10. The steepest slope of a uniform reversal's energy against its polarisation, in stress-free cells, against alloy films' coercive fields: 4.0 times as large on 9 values (mark 50%). This missed our marks. In clamped AlScN it's 6 times. Films switch by nuclei and moving walls. That slope's relative changes, against those of coercive fields: the changes are 39% off; 12 of 14 go the right way. This met our marks."], "members": [{"member": "Mg", "r²SCAN+rVV10": 63.9, "r²SCAN": 73.5, "PBEsol": 74.2, "LDA": 72.1, "HSE06": 84.4}, {"member": "Be", "r²SCAN+rVV10": 180.9, "r²SCAN": 180.2, "PBEsol": 184.0, "LDA": 196.9, "HSE06": 179.3}, {"member": "Ca", "r²SCAN+rVV10": 71.0, "r²SCAN": 80.7, "PBEsol": 79.3, "LDA": 76.2, "HSE06": 90.8}, {"member": "Sr", "r²SCAN+rVV10": 139.4, "r²SCAN": 143.7, "PBEsol": 137.6, "LDA": 144.4, "HSE06": 149.5}, {"member": "Cd", "r²SCAN+rVV10": 93.7, "r²SCAN": 105.1, "PBEsol": 107.3, "LDA": 108.9, "HSE06": 120.7}, {"member": "Mn", "note": "Its own record lists a doubt. In the wurtzite phase the DFT code warned of lower_energy_magnetic_state. In r²SCAN+rVV10 the wurtzite phase has almost no gap, for which the run's four k-points are few. In images of the route by the layered hexagonal structure, the DFT code warned of lower_energy_magnetic_state. In r²SCAN+rVV10 the top of the route by the layered hexagonal structure has almost no gap, for which the run's four k-points are few.", "r²SCAN+rVV10": 80.7, "r²SCAN": 91.6, "PBEsol": 98.4, "LDA": 99.1, "HSE06": 101.9}, {"member": "Co", "note": "Its own record lists a doubt. In the wurtzite phase the DFT code warned of lower_energy_magnetic_state. In r²SCAN+rVV10 the wurtzite phase has almost no gap, for which the run's four k-points are few. A force of 0.23 eV/Å is left in the top of the route by the layered hexagonal structure. In r²SCAN, the top of the route by the layered hexagonal structure didn't settle, so it has no value there. In images of the route by the layered hexagonal structure, the DFT code warned of lower_energy_magnetic_state. In the top of the route by the layered hexagonal structure the DFT code warned of lower_energy_magnetic_state. In r²SCAN+rVV10 the top of the route by the layered hexagonal structure has almost no gap, for which the run's four k-points are few.", "r²SCAN+rVV10": 116.9, "PBEsol": 127.6, "LDA": 119.0, "HSE06": 141.2}], "agreement": {"margin": 2.0, "all methods": {"on_each_member's_sign": {"agree": 7, "disagree": 0}, "on_each_pair's_order": {"agree": 21, "disagree": 0}}, "PBEsol against r²SCAN+rVV10": {"on_each_member's_sign": {"agree": 7, "disagree": 0}, "on_each_pair's_order": {"agree": 21, "disagree": 0}, "mean_difference": 8.84, "mean_absolute_difference_as_percent_of_the_mean_size": 8.8, "mean_absolute_difference_in_changes_between_members_as_percent_of_their_mean_size": 15.6}, "LDA against r²SCAN+rVV10": {"on_each_member's_sign": {"agree": 7, "disagree": 0}, "on_each_pair's_order": {"agree": 21, "disagree": 0}, "mean_difference": 10.0, "mean_absolute_difference_as_percent_of_the_mean_size": 9.4, "mean_absolute_difference_in_changes_between_members_as_percent_of_their_mean_size": 15.4}, "HSE06 against r²SCAN+rVV10": {"on_each_member's_sign": {"agree": 7, "disagree": 0}, "on_each_pair's_order": {"agree": 21, "disagree": 0}, "mean_difference": 17.3, "mean_absolute_difference_as_percent_of_the_mean_size": 16.7, "mean_absolute_difference_in_changes_between_members_as_percent_of_their_mean_size": 22.1}, "r²SCAN against r²SCAN+rVV10": {"on_each_member's_sign": {"agree": 6, "disagree": 0}, "on_each_pair's_order": {"agree": 15, "disagree": 0}, "mean_difference": 7.53, "mean_absolute_difference_as_percent_of_the_mean_size": 7.4, "mean_absolute_difference_in_changes_between_members_as_percent_of_their_mean_size": 10.0}}}, {"quantity": "the barrier on the lowest free path found, in meV per formula unit", "methods_and_checks": ["DFT, from structures that the learned potential PET-MAD proposed. Each semilocal functional has its own relaxations, and any other method is a single point on those of r²SCAN+rVV10. A barrier is its top over the starting state, so it leaves out the larger climb from any lower structure on the way. On a free path the rows of atoms needn't reverse in step, so its barrier depends on the cell's size. The main method is r²SCAN+rVV10. The other methods have only the saddle that is highest in the main one. Barriers have no measured values. The nearest checks against measurements follow, for r²SCAN+rVV10. The steepest slope of a uniform reversal's energy against its polarisation, in stress-free cells, against alloy films' coercive fields: 4.0 times as large on 9 values (mark 50%). This missed our marks. In clamped AlScN it's 6 times. Films switch by nuclei and moving walls. That slope's relative changes, against those of coercive fields: the changes are 39% off; 12 of 14 go the right way. This met our marks."], "members": [{"member": "Mg", "r²SCAN+rVV10": 61.8, "r²SCAN": 57.7, "PBEsol": 56.0, "LDA": 62.5, "HSE06": 53.0}, {"member": "Be", "r²SCAN+rVV10": 52.3, "r²SCAN": 46.4, "PBEsol": 46.9, "LDA": 54.2, "HSE06": 38.3}, {"member": "Ca", "r²SCAN+rVV10": 44.9, "r²SCAN": 42.8, "PBEsol": 41.7, "LDA": 45.9, "HSE06": 41.1}, {"member": "Sr", "r²SCAN+rVV10": 37.7, "r²SCAN": 32.7, "PBEsol": 32.9, "LDA": 38.5, "HSE06": 28.5}, {"member": "Cd", "r²SCAN+rVV10": 58.3, "r²SCAN": 53.8, "PBEsol": 51.8, "LDA": 58.6, "HSE06": 49.4}, {"member": "Mn", "note": "Its own record lists a doubt. In the wurtzite phase the DFT code warned of lower_energy_magnetic_state. In r²SCAN+rVV10 the wurtzite phase has almost no gap, for which the run's four k-points are few. In the free path's top the DFT code warned of lower_energy_magnetic_state. In r²SCAN+rVV10 the free path's top has almost no gap, for which the run's four k-points are few.", "r²SCAN+rVV10": 62.7, "r²SCAN": 58.0, "PBEsol": 55.9, "LDA": 63.3, "HSE06": 53.1}, {"member": "Co", "note": "Its own record lists a doubt. In the wurtzite phase the DFT code warned of lower_energy_magnetic_state. In r²SCAN+rVV10 the wurtzite phase has almost no gap, for which the run's four k-points are few. In LDA no saddle was found near the free path's top, so it has no value there. In the free path's top the DFT code warned of lower_energy_magnetic_state. In r²SCAN+rVV10 the free path's top has almost no gap, for which the run's four k-points are few.", "r²SCAN+rVV10": 67.6, "r²SCAN": 62.5, "PBEsol": 58.1, "HSE06": 57.7}], "agreement": {"margin": 2.0, "all methods": {"on_each_member's_sign": {"agree": 7, "disagree": 0}, "on_each_pair's_order": {"agree": 19, "disagree": 1, "too_close_to_tell": 1}}, "r²SCAN against r²SCAN+rVV10": {"on_each_member's_sign": {"agree": 7, "disagree": 0}, "on_each_pair's_order": {"agree": 20, "disagree": 0, "too_close_to_tell": 1}, "mean_difference": -4.49, "mean_absolute_difference_as_percent_of_the_mean_size": 8.1, "mean_absolute_difference_in_changes_between_members_as_percent_of_their_mean_size": 10.3}, "PBEsol against r²SCAN+rVV10": {"on_each_member's_sign": {"agree": 7, "disagree": 0}, "on_each_pair's_order": {"agree": 20, "disagree": 0, "too_close_to_tell": 1}, "mean_difference": -6.0, "mean_absolute_difference_as_percent_of_the_mean_size": 10.9, "mean_absolute_difference_in_changes_between_members_as_percent_of_their_mean_size": 17.8}, "HSE06 against r²SCAN+rVV10": {"on_each_member's_sign": {"agree": 7, "disagree": 0}, "on_each_pair's_order": {"agree": 19, "disagree": 1, "too_close_to_tell": 1}, "mean_difference": -9.17, "mean_absolute_difference_as_percent_of_the_mean_size": 16.7, "mean_absolute_difference_in_changes_between_members_as_percent_of_their_mean_size": 24.9}, "LDA against r²SCAN+rVV10": {"on_each_member's_sign": {"agree": 6, "disagree": 0}, "on_each_pair's_order": {"agree": 14, "disagree": 0, "too_close_to_tell": 1}, "mean_difference": 0.883, "mean_absolute_difference_as_percent_of_the_mean_size": 1.7, "mean_absolute_difference_in_changes_between_members_as_percent_of_their_mean_size": 5.1}}}, {"quantity": "the polarisation that reverses by the layered hexagonal structure, in μC/cm²", "methods_and_checks": ["DFT, from structures that the learned potential PET-MAD proposed. Each semilocal functional has its own relaxations, and any other method is a single point on those of r²SCAN+rVV10. The nearest checks against measurements follow, for r²SCAN+rVV10. The polarisation, against the remanent one of AlScN, AlBN, AlYN, AlGdN, GaScN and ZnMgO films: 7% off on 15 values (mark 10%); the changes are 37% off; 6 of 6 go the right way. This met our marks."], "members": [{"member": "Mg", "r²SCAN+rVV10": 83.3, "r²SCAN": 82.9, "PBEsol": 83.4, "LDA": 85.9}, {"member": "Be", "r²SCAN+rVV10": 92.6, "r²SCAN": 92.0, "PBEsol": 92.8, "LDA": 95.5}, {"member": "Ca", "r²SCAN+rVV10": 69.7, "r²SCAN": 70.2, "PBEsol": 72.1, "LDA": 73.3}, {"member": "Sr", "r²SCAN+rVV10": 72.0, "r²SCAN": 71.3, "PBEsol": 72.0, "LDA": 74.2}, {"member": "Cd", "r²SCAN+rVV10": 79.0, "r²SCAN": 78.6, "PBEsol": 79.7, "LDA": 82.1}, {"member": "Mn", "note": "No value, for a reason that its own record gives."}, {"member": "Co", "note": "No value, for a reason that its own record gives."}], "agreement": {"margin": 0.3, "all methods": {"on_each_member's_sign": {"agree": 5, "disagree": 0}, "on_each_pair's_order": {"agree": 9, "disagree": 0, "too_close_to_tell": 1}}, "r²SCAN against r²SCAN+rVV10": {"on_each_member's_sign": {"agree": 5, "disagree": 0}, "on_each_pair's_order": {"agree": 10, "disagree": 0}, "mean_difference": -0.32, "mean_absolute_difference_as_percent_of_the_mean_size": 0.7, "mean_absolute_difference_in_changes_between_members_as_percent_of_their_mean_size": 4.6}, "PBEsol against r²SCAN+rVV10": {"on_each_member's_sign": {"agree": 5, "disagree": 0}, "on_each_pair's_order": {"agree": 9, "disagree": 0, "too_close_to_tell": 1}, "mean_difference": 0.68, "mean_absolute_difference_as_percent_of_the_mean_size": 0.9, "mean_absolute_difference_in_changes_between_members_as_percent_of_their_mean_size": 9.5}, "LDA against r²SCAN+rVV10": {"on_each_member's_sign": {"agree": 5, "disagree": 0}, "on_each_pair's_order": {"agree": 10, "disagree": 0}, "mean_difference": 2.88, "mean_absolute_difference_as_percent_of_the_mean_size": 3.6, "mean_absolute_difference_in_changes_between_members_as_percent_of_their_mean_size": 5.8}}}]}